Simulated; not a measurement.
{"formula": "Cs5SiAs3", "space_group": "Pnma", "property": "relaxed structure and formation energy", "method": {"name": "r²SCAN+rVV10", "program": "dft"}, "notes": ["The hull is built from a list of measured and predicted phases of these elements, in the same method. Most of those were relaxed by a learned potential and then loosely by DFT, which in a few left the potential's cell as it was.", "A label such as Cs1 counts that element's sites, in the structure's order.", "The formation energy is relative to bcc Cs, diamond Si and grey As.", "Our list of phases has no other structure of this formula, so none was compared."], "caution": "Some of these results are doubtful; see the notes after them.", "values": {"formation_energy_eV_per_atom": -0.629, "energy_above_hull_meV_per_atom": 0, "cohesive_energy_eV_per_atom": 2.62, "band_gap_eV": 0.96, "gap_is_direct": false, "least_direct_gap_eV": 1.2, "density_g_per_cm3": 4.47, "volume_Å3_per_atom": 37.83, "magnetic_order": "none", "dimensions_of_bonding": 3, "is_polar": false, "nearest_neighbours_Å": {"Si–As": 2.29, "Cs–As": 3.55, "Cs–Cs": 3.71}, "neighbours": {"Cs1": "8 Cs at 3.71 to 4.66 Å, 6 As at 3.90 to 4.17 Å and 1 Si at 4.63 Å [distorted CsAs₆ trigonal prism]", "Cs2": "5 As (1 at 3.70, 2 at 3.78 and 2 at 3.99 Å), 8 Cs (4 at 3.76 to 3.94 and 4 at 4.45 to 4.66 Å) and 3 Si (2 at 3.94 and 1 at 4.68 Å) [1 more As at 4.48 Å]", "Cs3": "5 As at 3.57 to 4.10 Å, 8 Cs (4 at 3.75 to 3.97 and 4 at 4.59 to 4.63 Å) and 1 Si at 4.36 Å", "Cs4": "5 As (1 at 3.55, 2 at 3.69 and 2 at 3.92 Å), 2 Si at 3.75 Å and 5 Cs at 3.75 to 3.96 Å", "Cs5": "6 As at 3.60 to 4.30 Å, 6 Cs at 3.71 to 4.45 Å and 2 Si at 3.90 Å [distorted CsAs₆ trigonal prism]", "Si": "3 As (2 at 2.29 and 1 at 2.30 Å) [SiAs₃ trigonal plane]", "As1, As2 and As3": "1 Si at 2.29 to 2.30 Å and 9 Cs at 3.55 to 4.30 Å"}, "lowest_mixture_of_other_formulas": [{"formula": "Cs2SiAs2", "space_group": "Ibam", "share_of_atoms": 0.556, "formation_energy_eV_per_atom": -0.625, "structure_is_from": "the Materials Project"}, {"formula": "Cs3As", "space_group": "P6_3cm", "share_of_atoms": 0.444, "formation_energy_eV_per_atom": -0.464, "structure_is_from": "the Materials Project"}], "energy_above_that_mixture_meV_per_atom": -75}, "measured": ["Measured at an unlisted temperature: a = 14.467 Å, b = 6.043 Å and c = 15.820 Å (Eisenmann et al., Angewandte Chemie, 1990; COD 1008430). The relaxed volume is 1.5% smaller. In the measured cell, the relaxed fractional coordinates put every atom within 0.09 Å of its measured place.", "Measured: volume 38.42 Å³/atom (diffraction)."], "structure": {"cell": {"a": 14.36, "b": 6.036, "c": 15.711}, "sites": [["Cs", "4c", 0.0502, 0.25, 0.1586], ["Cs", "4c", 0.0643, 0.25, 0.455], ["Cs", "4c", 0.1231, 0.25, 0.6883], ["Cs", "4c", 0.2788, 0.25, 0.2986], ["Cs", "4c", 0.3554, 0.25, 0.5513], ["Si", "4c", 0.261, 0.25, 0.9353], ["As", "4c", 0.103, 0.25, 0.915], ["As", "4c", 0.3084, 0.25, 0.0742], ["As", "4c", 0.3665, 0.25, 0.8248]], "relaxed_in": "r²SCAN+rVV10", "before_relaxation": {"source": "a measured one from the Crystallography Open Database", "space_group": "Pnma", "cell": {"a": 14.467, "b": 6.043, "c": 15.82}, "sites": [["Cs", "4c", 0.0508, 0.25, 0.155], ["Cs", "4c", 0.0675, 0.25, 0.4523], ["Cs", "4c", 0.1201, 0.25, 0.6864], ["Cs", "4c", 0.2791, 0.25, 0.2959], ["Cs", "4c", 0.355, 0.25, 0.5497], ["Si", "4c", 0.2604, 0.25, 0.9334], ["As", "4c", 0.1044, 0.25, 0.9123], ["As", "4c", 0.3035, 0.25, 0.071], ["As", "4c", 0.3675, 0.25, 0.8231]]}}, "notes_on_the_results": {"notes": ["DFT reaches this structure both by itself and after a learned potential has taken the relaxation's first steps. No distortion of lower symmetry was looked for, except any that an order of spins or orbitals brings, so the crystal may be unstable against one.", "The relaxed crystal is itself among the listed phases, one from the Materials Project, and the Materials Project or the COD lists a sample in its space group.", "No moments survive from a start with parallel spins.", "The band gap is indirect, from a point near k = (0, 0, 0.33) to a point near k = (0, 0.46, 0). The least direct gap lies at Γ. Here k is in the reciprocal axes of the conventional cell.", "At its size, the gap in r²SCAN+rVV10 is typically 20 to 40% too narrow, by our tests, and can be under half the real one."], "on_the_method": {"known_error": "On compounds with a large volume per atom in our tests, it missed measured formation enthalpies by 0.06 eV per atom and volumes by 1.7% on average. Its competing phases and elements may have used any of our builds. Put on one zero, their energies agreed within 0.13 meV per atom in nine of ten, but about one magnetic run in fifty ended in another state."}}, "run_times": {"relaxation_and_ground_state": ["The learned potential PET-MAD, first guess at the structure, which DFT may not use (36 atoms): 16 s on 4 vCPUs (AMD EPYC).", "r²SCAN+rVV10 single point, 2 runs (36 atoms, 8 k-points, spin-polarised): 23 to 24 s each on 16 vCPUs (AMD EPYC).", "r²SCAN+rVV10 relaxation, 3 runs (36 atoms): from 20 s (8 k-points, 4 steps) to 36 s (12 k-points, 7 steps) on 16 vCPUs (AMD EPYC), summing to 77 s.", "r²SCAN+rVV10 single point with band energies, 3 runs (36 atoms, 20 k-points): from 25 s (bands at 14 k-points) to 54 s (bands at 46 k-points) on 16 vCPUs (AMD EPYC), summing to 2.1 min.", "Together these used 69 vCPU-minutes."]}}